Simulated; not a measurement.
{"material": "amorphous SiO₂/largely crystalline HfO₂ with an oxide layer of 75% Sc and 25% La", "family": "dipole layers between amorphous silica and largely crystalline hafnia", "design": {"dopant": "La", "codopant": "Sc", "share": 75}, "added_cations_1e14_per_cm2": {"La": 1.81, "Sc": 5.44}, "method": "Learned potentials made this structure. NEP89 quenched the two films, and PET-MAD relaxed them, and then, with every mass set to 25 u, melted the middle of the stack at 5000 K, held it at 3200 K for 4.5 ps, cooled it to 1400 K in 9 ps and then to 100 K, and relaxed it. r²SCAN at 500 eV (PAW, Γ point, dipole correction) then relaxed it for up to 12 steps, towards 0.12 eV/Å. Atoms tagged 0 stayed where the potentials put them, and those tagged 2 moved as one body. The undoped stacks' and crystalline oxides' values were calculated beforehand in the DFT code, with the same PAW files. A threshold shift is the vacuum step of a blank, which is the same stack with a layer of HfO₂, less this stack's.", "check_against_measurements": "This method missed its check: for six elements, differences between mean shifts were 0.32 V off, where 0.25 was allowed and predicting no change gives 0.44. That supports a large change's direction, and not its size. The other quantities are unchecked. Measured with Sc alone, in other stacks: −0.05 V for a whole film of its oxide, with fixed charge taken out (Adachi et al., ECS Transactions 11(4), 157, 2007).", "limits": "There is no silicon channel, gate metal or fixed charge, and the layer was put at the interface by hand. The potentials have no explicit long-range electrostatics. PET-MAD's energies favour large dipoles more than r²SCAN's do, so it probably exaggerates differences between layers. The slab's free faces can set its gap. The melt's height is fixed by an assumed volume for each oxide, which the added thickness mostly repeats.", "note": "This is one small glass. Its step scatters from glass to glass by 0.6 to 1.2 V, depending on the layer, so only the mean of many is a prediction. A state's shares are as the DFT code divides it among the atoms, and another division would give other shares.", "zero_of_the_shifts": "The blank only adds HfO₂ to HfO₂, which should shift nothing, yet its vacuum step lies 0.26 ± 0.05 V from that of the stack with no layer, for an unknown cause. So the zero of these shifts is unsure by about that much, and those from the blank were mostly more negative than the measured ones.", "threshold_shift_of_all_cells_V": {"mean": -0.344, "standard_error": 0.061, "cells": 128, "mean_from_the_stack_with_no_layer": -0.079}, "r2SCAN": {"vacuum_step_hafnia_less_silica_eV": -1.961, "slab_gap_eV": 3.748, "highest_filled_state_shares": {"O": 0.92, "Si": 0.0, "Hf": 0.03, "Sc": 0.03, "La": 0.02}, "lowest_empty_state_shares": {"O": 0.39, "Si": 0.0, "Hf": 0.61, "Sc": 0.0, "La": 0.0}, "threshold_shift_V": 0.343, "largest_force_left_eV_per_angstrom": 0.12, "dopants": {"La": {"effective_coordination_number": 5.14, "oxygen_bond_angstrom": 2.389, "share_of_its_oxygens_on_Si": 0.3, "share_of_its_oxygens_on_Hf": 0.5}, "Sc": {"effective_coordination_number": 4.27, "oxygen_bond_angstrom": 2.025, "share_of_its_oxygens_on_Si": 0.46, "share_of_its_oxygens_on_Hf": 0.54}}, "Si_O_Si_bridges": 41, "oxygens_on_one_Si": 14, "O_O_bonds": 0}, "structure_from_the_learned_potentials": {"cell_angstrom": [10.5, 10.5, 29.0], "elements": "O O O O Si O Si O O O O O Si O O Si Si Si O Si Si O O O Si O Si O O Si O O O Si O O O O O Si Si O O Si O O O O O Si Si O O O O O O Si Si O Si O O O Si Si O O Si O O Si O O Hf Hf O O O O O O O O O Hf Hf O Hf O Hf Hf Hf Hf O O Hf O Hf O O O O O O O O Hf Hf O Hf Hf Hf O O O Hf O O O O O O Hf O Hf O O O O O O Hf Hf O O O Hf O O O O Hf Hf Sc Sc La O La O O O Sc O Sc O O O O Sc O Sc O O", "tags": "10110000110111101011100100001110110111110001000101110100000011100101001011211212112221121211122221221211121222221122222121121111121221211112221211111111111111111111", "positions_angstrom": [[4.181, 8.648, 9.731], [8.443, 6.073, 7.817], [6.426, 5.098, 12.406], [5.074, 9.704, 11.964], [9.724, 2.888, 8.298], [2.887, 0.908, 8.003], [4.263, 3.494, 6.97], [10.034, 6.24, 5.807], [0.638, 9.819, 9.998], [3.065, 8.743, 13.392], [4.219, 4.968, 6.304], [10.168, 6.798, 10.029], [3.342, 1.796, 9.275], [4.758, 6.152, 10.566], [0.75, 5.074, 11.665], [7.697, 0.242, 5.828], [0.484, 0.955, 10.23], [8.454, 5.959, 6.184], [8.856, 9.878, 13.298], [4.855, 5.314, 11.975], [4.409, 4.427, 16.336], [3.634, 6.554, 8.165], [2.22, 6.694, 6.001], [0.878, 10.07, 13.685], [1.938, 1.7, 6.916], [7.77, 4.581, 5.593], [6.352, 8.117, 6.087], [4.83, 7.526, 5.943], [8.079, 5.367, 10.42], [5.055, 9.886, 10.348], [8.894, 2.434, 16.497], [3.028, 2.708, 6.214], [8.899, 8.818, 8.975], [9.163, 5.716, 9.272], [8.655, 2.882, 7.111], [9.704, 1.753, 9.513], [7.637, 8.934, 19.776], [4.21, 6.233, 13.164], [1.916, 1.807, 10.165], [10.061, 0.442, 13.253], [7.491, 9.409, 8.471], [9.236, 10.458, 5.384], [0.541, 7.594, 7.902], [1.431, 8.544, 13.56], [6.641, 9.567, 5.355], [3.904, 3.24, 8.563], [10.012, 4.357, 8.933], [6.565, 9.833, 9.744], [6.643, 8.289, 7.67], [3.729, 7.071, 9.708], [7.998, 5.362, 12.068], [5.013, 9.544, 14.629], [7.672, 0.173, 7.462], [0.811, 7.745, 12.286], [0.144, 10.117, 7.669], [0.609, 8.67, 5.5], [5.844, 3.1, 6.799], [0.024, 8.908, 8.75], [0.727, 7.261, 6.301], [7.322, 1.73, 5.276], [0.889, 6.571, 11.142], [0.031, 1.17, 11.792], [2.256, 6.91, 10.34], [1.306, 0.767, 5.744], [0.179, 10.134, 6.039], [4.188, 10.021, 13.308], [0.671, 2.4, 7.717], [8.523, 6.719, 12.748], [3.73, 6.478, 6.568], [7.495, 7.1, 5.541], [4.444, 0.883, 10.032], [7.357, 3.101, 6.182], [10.44, 7.117, 17.877], [2.219, 2.037, 19.425], [7.406, 7.104, 23.296], [1.141, 3.687, 19.722], [8.372, 8.558, 16.319], [8.554, 1.854, 23.724], [4.906, 1.811, 19.93], [8.88, 3.606, 21.911], [7.371, 1.779, 19.767], [2.395, 7.455, 18.323], [3.303, 5.351, 23.722], [0.906, 3.602, 21.718], [0.867, 8.854, 23.677], [1.024, 0.231, 19.593], [8.885, 1.919, 18.38], [8.555, 8.852, 23.724], [6.126, 3.533, 19.489], [6.154, 3.606, 21.712], [1.04, 6.897, 19.655], [3.678, 1.536, 18.075], [1.647, 6.652, 16.488], [7.406, 3.604, 23.298], [3.309, 8.858, 23.721], [6.113, 8.856, 23.665], [4.745, 8.856, 22.191], [6.674, 7.667, 14.707], [9.997, 8.855, 22.202], [3.308, 1.855, 23.72], [0.045, 8.839, 19.979], [3.625, 3.604, 21.903], [10.21, 0.146, 18.096], [2.867, 4.953, 16.425], [4.97, 8.854, 20.02], [3.63, 7.105, 21.911], [10.159, 5.368, 20.007], [4.745, 1.856, 22.191], [7.409, 0.103, 23.297], [0.864, 1.856, 23.679], [9.997, 1.855, 22.203], [2.159, 3.603, 23.301], [6.331, 0.066, 19.499], [4.857, 3.529, 17.737], [8.878, 7.108, 21.906], [6.109, 5.355, 23.668], [2.159, 7.104, 23.302], [6.156, 7.103, 21.71], [0.908, 7.107, 21.717], [3.364, 7.824, 16.079], [3.629, 0.107, 21.904], [10.467, 3.464, 18.15], [5.276, 5.804, 16.021], [2.163, 0.104, 23.303], [5.707, 7.846, 17.76], [6.35, 7.271, 19.594], [10.22, 1.83, 20.112], [9.834, 1.848, 14.019], [0.27, 5.189, 16.253], [0.861, 5.359, 23.669], [4.77, 3.481, 15.067], [8.551, 5.357, 23.721], [4.742, 5.354, 22.193], [4.665, 7.42, 14.641], [6.113, 1.857, 23.664], [7.712, 0.099, 17.891], [5.494, 5.41, 19.965], [9.31, 5.206, 17.726], [6.784, 1.118, 15.101], [8.882, 0.104, 21.912], [0.907, 0.103, 21.722], [6.156, 0.104, 21.711], [9.011, 8.892, 18.222], [9.993, 5.358, 22.197], [0.161, 3.367, 12.451], [6.564, 10.108, 16.07], [0.772, 2.874, 15.846], [0.944, 7.704, 14.866], [7.54, 3.126, 14.794], [2.664, 10.236, 18.565], [1.629, 3.334, 13.731], [2.243, 5.266, 19.689], [8.585, 8.1, 14.095], [8.766, 4.069, 12.732], [3.875, 8.708, 17.929], [7.973, 6.749, 18.441], [2.705, 1.901, 16.49], [5.13, 0.083, 17.721], [3.594, 0.973, 13.275], [3.558, 2.901, 13.548], [8.1, 5.218, 16.147], [7.011, 6.797, 16.518], [7.871, 3.901, 18.623], [4.161, 3.874, 11.955]]}, "structure_after_r2SCAN": {"cell_angstrom": [10.5, 10.5, 29.0], "elements": "O O O O Si O Si O O O O O Si O O Si Si Si O Si Si O O O Si O Si O O Si O O O Si O O O O O Si Si O O Si O O O O O Si Si O O O O O O Si Si O Si O O O Si Si O O Si O O Si O O Hf Hf O O O O O O O O O Hf Hf O Hf O Hf Hf Hf Hf O O Hf O Hf O O O O O O O O Hf Hf O Hf Hf Hf O O O Hf O O O O O O Hf O Hf O O O O O O Hf Hf O O O Hf O O O O Hf Hf Sc Sc La O La O O O Sc O Sc O O O O Sc O Sc O O", "tags": "10110000110111101011100100001110110111110001000101110100000011100101001011211212112221121211122221221211121222221122222121121111121221211112221211111111111111111111", "positions_angstrom": [[4.165, 8.676, 9.686], [8.443, 6.073, 7.817], [6.393, 5.125, 12.367], [5.056, 9.685, 11.931], [9.724, 2.888, 8.298], [2.887, 0.908, 8.003], [4.263, 3.494, 6.97], [10.034, 6.24, 5.807], [0.666, 9.814, 9.98], [3.002, 8.748, 13.287], [4.219, 4.968, 6.304], [10.148, 6.806, 10.001], [3.348, 1.805, 9.27], [4.766, 6.186, 10.522], [0.745, 5.104, 11.62], [7.697, 0.242, 5.828], [0.495, 0.947, 10.189], [8.454, 5.959, 6.184], [8.806, 9.908, 13.166], [4.825, 5.298, 11.893], [4.355, 4.448, 16.161], [3.634, 6.554, 8.165], [2.22, 6.694, 6.001], [0.819, 10.098, 13.661], [1.938, 1.7, 6.916], [7.77, 4.581, 5.593], [6.352, 8.117, 6.087], [4.83, 7.526, 5.943], [8.023, 5.381, 10.346], [5.049, 9.892, 10.319], [8.774, 2.512, 16.334], [3.028, 2.708, 6.214], [8.898, 8.831, 8.985], [9.157, 5.717, 9.251], [8.655, 2.882, 7.111], [9.704, 1.752, 9.502], [7.577, 8.958, 19.584], [4.105, 6.169, 13.071], [1.915, 1.822, 10.146], [10.016, 0.462, 13.171], [7.491, 9.409, 8.471], [9.236, 10.458, 5.384], [0.541, 7.594, 7.902], [1.369, 8.577, 13.483], [6.641, 9.567, 5.355], [3.904, 3.24, 8.563], [10.012, 4.357, 8.933], [6.565, 9.841, 9.74], [6.643, 8.289, 7.67], [3.719, 7.1, 9.686], [7.959, 5.378, 11.982], [4.924, 9.55, 14.565], [7.672, 0.173, 7.462], [0.743, 7.799, 12.209], [0.144, 10.117, 7.669], [0.609, 8.67, 5.5], [5.844, 3.1, 6.799], [0.024, 8.908, 8.75], [0.727, 7.261, 6.301], [7.322, 1.73, 5.276], [0.873, 6.598, 11.102], [0.033, 1.156, 11.737], [2.249, 6.946, 10.324], [1.306, 0.767, 5.744], [0.179, 10.134, 6.039], [4.126, 10.025, 13.232], [0.671, 2.4, 7.717], [8.522, 6.721, 12.642], [3.73, 6.478, 6.568], [7.495, 7.1, 5.541], [4.449, 0.894, 10.023], [7.357, 3.101, 6.182], [10.372, 7.131, 17.693], [2.149, 2.067, 19.241], [7.356, 7.137, 23.095], [1.069, 3.713, 19.519], [8.317, 8.571, 16.126], [8.504, 1.887, 23.523], [4.842, 1.846, 19.745], [8.83, 3.638, 21.71], [7.295, 1.807, 19.569], [2.327, 7.517, 18.163], [3.254, 5.383, 23.52], [0.856, 3.634, 21.517], [0.817, 8.886, 23.475], [0.954, 0.266, 19.384], [8.802, 1.944, 18.191], [8.505, 8.885, 23.523], [6.058, 3.566, 19.296], [6.105, 3.639, 21.51], [0.96, 6.928, 19.46], [3.614, 1.561, 17.908], [1.595, 6.654, 16.345], [7.356, 3.637, 23.096], [3.26, 8.89, 23.519], [6.064, 8.888, 23.464], [4.696, 8.889, 21.99], [6.602, 7.672, 14.502], [9.948, 8.887, 22.001], [3.259, 1.887, 23.519], [-0.038, 8.875, 19.781], [3.575, 3.637, 21.702], [10.156, 0.179, 17.886], [2.814, 4.958, 16.243], [4.909, 8.884, 19.828], [3.58, 7.138, 21.71], [10.096, 5.391, 19.824], [4.695, 1.889, 21.989], [7.359, 0.136, 23.096], [0.815, 1.888, 23.478], [9.947, 1.888, 22.002], [2.109, 3.636, 23.1], [6.266, 0.088, 19.304], [4.807, 3.562, 17.549], [8.828, 7.14, 21.705], [6.059, 5.388, 23.467], [2.109, 7.137, 23.1], [6.106, 7.136, 21.508], [0.858, 7.14, 21.516], [3.3, 7.817, 15.918], [3.579, 0.14, 21.703], [10.388, 3.465, 17.964], [5.208, 5.834, 15.868], [2.114, 0.136, 23.101], [5.655, 7.9, 17.559], [6.287, 7.304, 19.389], [10.148, 1.855, 19.92], [9.767, 1.874, 13.913], [0.214, 5.193, 16.094], [0.811, 5.391, 23.468], [4.758, 3.524, 14.89], [8.502, 5.39, 23.519], [4.693, 5.386, 21.992], [4.6, 7.413, 14.485], [6.063, 1.89, 23.463], [7.652, 0.112, 17.709], [5.427, 5.444, 19.776], [9.234, 5.212, 17.524], [6.679, 1.158, 14.922], [8.832, 0.137, 21.71], [0.858, 0.136, 21.52], [6.107, 0.136, 21.51], [8.954, 8.917, 18.033], [9.943, 5.39, 21.995], [0.131, 3.376, 12.32], [6.497, 10.152, 15.905], [0.701, 2.878, 15.683], [0.877, 7.723, 14.771], [7.439, 3.176, 14.597], [2.593, 10.274, 18.368], [1.602, 3.331, 13.589], [2.159, 5.292, 19.445], [8.522, 8.129, 13.956], [8.729, 4.073, 12.603], [3.806, 8.747, 17.714], [7.905, 6.771, 18.246], [2.685, 1.974, 16.317], [5.067, 0.123, 17.544], [3.518, 0.965, 13.173], [3.515, 2.899, 13.418], [8.03, 5.256, 15.953], [6.947, 6.83, 16.327], [7.797, 3.936, 18.449], [4.176, 3.838, 11.82]]}, "run_times": ["melt and quench of 2 cells with the learned potential PET-MAD, 64 runs (164 atoms): 1,986 to 5,424 s each on 4 vCPUs (AMD EPYC, Intel Xeon).", "r²SCAN relaxation, 128 runs (164 atoms): 110 to 802 s each on 16 vCPUs (AMD EPYC, Intel Xeon).", "HSE06 single point, 4 runs (164 atoms): 373 to 626 s each on 16 vCPUs (AMD EPYC, Intel Xeon)."]}